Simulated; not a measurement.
{"formula": "Ni2FeSe4", "space_group": "C2/m", "property": "electric field gradients and quadrupole couplings", "method": {"name": "r²SCAN", "program": "our DFT code", "known_error": "In our tests on 74 crystals, none a known magnet or with a U, 83 quadrupole couplings lay typically 10% from the measured ones, but small ones can be far off, and in four salts with nearly degenerate d orbitals Fe's Mössbauer splittings were mostly 1.6 to 3 times too large."}, "notes": ["The gradients are for atoms at rest. Vzz is the tensor's principal value of largest size. A coupling is the size of eQVzz/h, for the isotope's tabulated quadrupole moment Q (Stone, IAEA, INDC(NDS)-0833, 2021). A site's number counts its element's sites in the structure's order.", "The gradient at Ni is less sure than the known error says. In our repeats of gradients over 0.3 × 10²¹ V/m² that passed our other checks, our DFT code's and VASP's sizes differed by over a quarter at 17 of 48 sites of Ni and 12 of 44 of Ir, against 4% of all others.", "The gradients are those of the magnetic state, whose order, uneven filling of the orbitals or slight distortion can give a site a gradient or an asymmetry that the structure's symmetry forbids. Where it makes a site's atoms differ, the largest is given. An NQR line leaves out the hyperfine field of that order, which would split it.", "The remaining notes are on the crystal's structure and ground state.", "A real form can lie above another if it is made at high pressure or temperature. DFT can also misrank two forms, as r²SCAN puts rutile above anatase, and hcp Co above bcc.", "A non-collinear magnetic order, of which none was calculated, may be lower.", "Without a U, r²SCAN can turn an insulating sulfide or selenide with moments into a metal, as r²SCAN did GaV₄S₈ in our tests, though most such metals had no gap in HSE06 either.", "r²SCAN can give a metal moments that are too large, or that the real one lacks, and can choose the wrong order."], "caution": "Some of these results are doubtful; see the notes after them.", "values": {"sites": {"Ni": {"Vzz_1e21_V_per_m2": 0.91, "asymmetry": 0.44, "Vzz_axis": "at 57° to its shortest bond (to Se)", "isotope": "61Ni", "quadrupole_coupling_size_MHz": 3.56, "highest_NQR_line_MHz": 1.84}, "Fe": {"Vzz_1e21_V_per_m2": -3.53, "asymmetry": 0.4}, "Se1": {"Vzz_1e21_V_per_m2": -2.06, "asymmetry": 0.94}, "Se2": {"Vzz_1e21_V_per_m2": 3.88, "asymmetry": 0.78}}}, "structure": {"cell": {"a": 12.673, "b": 3.609, "c": 6.26, "beta": 119.18}, "sites": [["Ni", "4i", 0.2585, 0, 0.2729], ["Fe", "2a", 0, 0, 0], ["Se", "4i", 0.1265, 0, 0.4556], ["Se", "4i", 0.3645, 0, 0.0294]], "relaxed_in": "r²SCAN", "starting_structure": "a calculated one from the Materials Project"}, "ground_state": {"method": "r²SCAN", "program": "our DFT code", "energy_above_hull_meV_per_atom": 44, "magnetic_order": "ferrimagnetic"}, "notes_on_the_results": {"notes": ["By Löwdin's projections, Ni's d orbitals hold 8.66 electrons, and dxy + dx²−y² − (dxz + dyz)/2 − dz² is 0.00, with z along the axis of Vzz. These counts move charge from anions to cations, so they compare only between sites with like neighbours, and to about 0.03 electron. A positive imbalance makes Vzz more positive, but uneven p orbitals, which aren't counted, often outweigh it.", "At Fe, Se1 and Se2, a coarser mesh of k-points may change the gradient by up to a quarter, or by 0.04 × 10²¹ V/m² where it is small.", "Where the asymmetry is near 1, Vzz's sign and axis say little.", "The remaining notes are on the crystal's structure and ground state.", "The crystal lies 44 meV per atom above another structure of this formula, one built by analogy in space group Fd-3m."]}, "run_times": {"this_property": ["Our DFT code, r²SCAN single point with electric field gradients, 2 runs (7 atoms, spin-polarised): 53 s (1,500 k-points) and 1.8 min (3,136 k-points) on 16 vCPUs (AMD EPYC).", "Our DFT code, r²SCAN single point (7 atoms, 768 k-points, spin-polarised): 39 s on 16 vCPUs (AMD EPYC).", "Together these used 53 vCPU-minutes."]}}